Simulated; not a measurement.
{"formula": "PtIn3Ga", "space_group": "C2/m", "property": "optical response and colour of a metal", "method": {"name": "r²SCAN", "program": "dft", "known_error": "In our tests on 21 metals, its reflectance near 633 nm missed the measured one by 4 percentage points in the median, but by 19 to 28 in copper, TiN and AuAl₂, and in an earlier test by 38 in VN."}, "notes": ["The spectrum is that of independent particles, without local fields or spin–orbit coupling. The free electrons' damping isn't calculated, but taken as 0.1 eV. The transitions between bands are smeared by 0.1 eV, and their lifetimes, which would smooth peaks and dips, are left out.", "A reflectance is a flat surface's at normal incidence, and the colour is that of its mirror reflection in daylight. They and ε are means over polarisations. The film is free-standing and has that mean ε, and the sunlight is AM1.5G. The sphere is far smaller than the wavelength, and a value for a range is a mean over photon energy.", "The lowest plasmon is taken as the first energy at which ε₁ rises through zero with an ε₂ under 2, or under 5 if that zero is sharp. The strongest peak of energy loss can lie far higher. Over 8 eV ε₁ often grazes zero, so the plasmon can be many eV wide, and another zero could have counted. Its energy hasn't been tested against measurement."], "structure": {"cell": {"a": 9.49, "b": 8.846, "c": 6.504, "beta": 124.01}, "sites": [["Pt", "4i", 0.2394, 0, 0.3407], ["In", "4i", 0.4627, 0, 0.1961], ["In", "8j", 0.2026, 0.195, 0.6716], ["Ga", "4i", 0.0759, 0, 0.8673]], "relaxed_in": "r²SCAN", "starting_structure": "a calculated one from the Alexandria database"}, "values": {"unscreened_plasma_energy_of_free_electrons_eV": 5.46, "least_unscreened_plasma_energy_over_polarisations_eV": 4.85, "polarisation_of_plasmon_and_onset": "in the direction in which the crystal conducts best", "lowest_plasmon_eV": 12.2, "interband_onset_eV": null, "reflectance_percent": {"450 nm": 72, "550 nm": 73, "633 nm": 72, "650 nm": 72}, "permittivity_at_633_nm": {"ε1": -16, "ε2": 27}, "interband_ε2": {"0.5 eV": 102, "0.75 eV": 74, "1 eV": 56, "1.25 eV": 45, "1.5 eV": 36, "2 eV": 26, "3 eV": 10, "5 eV": 4.4}, "plasmonic_quality_−ε1/ε2_at_633_nm": 0.61, "colour_CIELAB": {"L*": 88, "a*": 0, "b*": 0, "C*": 1}, "sunlight_absorbed_by_an_opaque_piece_percent": 26, "daylight_through_a_10_nm_film_percent": 16, "width_of_hyperbolic_range_eV": 0.0, "absorption_of_a_small_sphere_in_water_um2_per_um3": {"400 to 700 nm": 11, "700 to 1350 nm": 3.0}, "mean_interband_ε2_from_800_to_2500_nm": 60}, "ground_state": {"method": "r²SCAN", "program": "dft", "energy_above_hull_meV_per_atom": 105, "magnetic_order": "none"}, "notes_on_the_results": {"notes": ["The free electrons' plasma energy is 5.46 eV (6.1 at 23° from a, 5.3 at 11° from c and 4.9 along b). The plasmon is given for light polarised in the direction in which the crystal conducts best. With the transitions between bands, the lowest plasmon lies at 12.20 eV, where that polarisation's ε₁ rises through zero and ε₂, with the free electrons' part, is 0.70.", "For light polarised in the direction in which the crystal conducts best, the ε₂ of the transitions between bands is already over 1 at 0.3 eV, the lowest energy that is looked at, so no onset is given. A clear window, in which it stays under 1 just above the plasmon, is looked for only where the plasmon lies under 5 eV.", "At 633 nm, by axis, ε is −26 + 19i at 23° from a, −15 + 30i at 11° from c and −6.8 + 31i along b. Depending on the polarisation, the reflectance runs from 65 to 81%, a contrast of 17 points by the unrounded values.", "The absorption of a small sphere of it in water has no strong, clear peak between 0.5 and 5 eV, but rises to 115 μm² per μm³ by 5 eV. The sphere's plasmon needs ε₁ near −3.5 and a small ε₂."]}, "run_times": {"this_property": ["r²SCAN single point with independent-particle optics (10 atoms, 252 k-points, 146 bands, k·p interpolation between the k-points): 2.9 min on 4 vCPUs (Intel Xeon)."]}}